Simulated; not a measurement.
{"formula": "LuVO4", "space_group": "I4_1/a", "property": "electronic permittivity and Born charges", "method": {"name": "HSE06 perturbation theory, with the ions held, on the structure from r²SCAN", "program": "dft", "known_error": "In our tests of HSE06 on 19 crystals without moments, the electronic permittivity was typically 2% from the measured one, and at worst 35% too low."}, "notes": ["The indices and the reflectance, at normal incidence, hold well below the gap and above the vibrations, and the polarisability is by Clausius and Mossotti's relation. A single permittivity is a mean over directions, and the single index and the reflectance follow from the mean electronic permittivity. The principal indices are listed lowest first, and the birefringence is their spread.", "Tensors have x along a and y in the plane of a and b, and a Born tensor is that of the atom at its site's listed position, with a row for each direction of the field.", "The structure's stability wasn't tested in HSE06.", "The remaining notes are on the crystal's structure and ground state.", "A real form can lie above another if it is made at high pressure or temperature. DFT can also misrank two forms, as r²SCAN puts rutile above anatase, and hcp Co above bcc.", "In our tests on thirteen oxides of pentavalent V, the gap in r²SCAN was from 13% narrower than the measured one to 30% wider, and more often wider."], "structure": {"origin_choice": 2, "cell": {"a": 4.97, "c": 10.992}, "sites": [["Lu", "4a", 0, 0.25, 0.125], ["V", "4b", 0, 0.25, 0.625], ["O", "16f", 0.1502, 0.006, 0.2938]], "relaxed_in": "r²SCAN", "starting_structure": "a calculated one from the Materials Project"}, "values": {"electronic_permittivity": 4.48, "refractive_index": 2.12, "principal_refractive_indices": [2.051, 2.15, 2.15], "birefringence": 0.098, "reflectance_below_the_gap": 0.128, "electronic_polarisability_Å3_per_formula_unit": 8.7, "electronic_permittivity_tensor": [[4.62, 0, 0], [0, 4.62, 0], [0, 0, 4.21]], "born_charges_e": [{"site": "Lu", "mean": 4.43, "tensor": [[4.57, 0.19, 0], [-0.19, 4.57, 0], [0, 0, 4.14]]}, {"site": "V", "mean": 4.64, "tensor": [[4.85, -0.31, 0], [0.31, 4.85, 0], [0, 0, 4.22]]}, {"site": "O", "mean": -2.27, "tensor": [[-1.92, -0.97, 0.45], [-1.03, -2.79, 0.9], [0.34, 0.95, -2.09]]}]}, "ground_state": {"method": "r²SCAN", "program": "dft", "energy_above_hull_meV_per_atom": 21, "magnetic_order": "none"}, "notes_on_the_results": {"notes": ["The remaining notes are on the crystal's structure and ground state.", "The crystal lies 21 meV per atom above another structure of this formula, a measured one (COD 9013518) in space group I4_1/amd."]}, "run_times": {"this_property": ["HSE06 single point (12 atoms, 32 k-points): 14 s on 16 vCPUs (AMD EPYC).", "HSE06 DFPT permittivity and Born charges with their ground state (12 atoms, 32 k-points): 3.5 min on 16 vCPUs (AMD EPYC).", "Together these used 59 vCPU-minutes."]}}